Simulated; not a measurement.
{"formula": "EuCuAs", "space_group": "P6_3/mmc", "property": "magnetic moments under pressure", "method": {"name": "r²SCAN, from cells of slightly less and more volume with the shape and atoms relaxed, at 0 K", "program": "dft", "known_error": "In our tests of r²SCAN on three strongly magnetic metals, the net moment's fall with pressure was within 12% of the measured one in two of them, but three times too small in YFe₂, and in 29 crystals whose d ln m/d ln V was 1 or more, another meta-GGA found no magnetic order in half, and typically differed by a factor of two in the rest."}, "notes": ["The remaining notes are on the crystal's structure and ground state.", "r²SCAN puts Eu's filled 4f levels too high, which narrows the gap of a compound of divalent Eu or closes it, and its volume can be 5% too small.", "r²SCAN can choose the wrong magnetic order in a metal."], "values": {"log_moment_slope_with_log_volume": 0.02, "hydrostatic_bulk_modulus_GPa": 67.3}, "structure": {"cell": {"a": 4.184, "c": 8.326}, "sites": [["Eu", "2a", 0, 0, 0], ["Cu", "2c", "1/3", "2/3", 0.25], ["As", "2d", "1/3", "2/3", 0.75]], "relaxed_in": "r²SCAN", "starting_structure": "a calculated one from the Materials Project"}, "ground_state": {"method": "r²SCAN", "program": "dft", "energy_above_hull_meV_per_atom": 0, "magnetic_order": "ferromagnetic"}, "notes_on_the_results": {"notes": ["With 2% less and more volume (steps of 0.02 in ln V), and the shape and atoms relaxed, in the same magnetic order, the pressure changes by +1.40 and −1.29 GPa, which is a bulk modulus of 67.3 GPa. Each 1% of volume changes a by 0.24% and c by 0.53%.", "The integral of the spin density's size, which is 2.41 μB per atom, changes by −0.05% when squeezed and by +0.04% when stretched, so d ln m/d ln V is 0.02. The net moment doesn't change."]}, "run_times": {"this_property": ["r²SCAN relaxation in a fixed cell, 7 runs (6 atoms, 864 k-points, spin-polarised, 1 step): 11 to 13 s each on 16 vCPUs (AMD EPYC), summing to 86 s."]}}